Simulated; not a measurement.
{"material": "Y₅Ge₃ on O-terminated diamond(110)", "family": "contacts to diamond", "design": {"semiconductor": "diamond", "face": "(110)", "contact": "Y5Ge3", "termination": "O"}, "name": "Y₅Ge₃ on O-terminated diamond(110)", "semiconductor": "diamond", "semiconductor_face": "(110)", "contact": "Y5Ge3", "contact_structure": "Mn₅Si₃ type", "contact_space_group": "P6_3/mcm", "spin": "none, so any magnetic order is left out", "terminating_element": "O", "segregated_element": null, "method": "Periodic cells of alternating semiconductor and contact, each with two interfaces and its own orientation of the contact, which takes the strain. The learned potential PET-MAD chose each cell's endings and arrangement. Our DFT code then relaxed all but the semiconductor's middle in r²SCAN (PAW, 480 eV). A barrier joins r²SCAN's Fermi level to the bulk's HSE06 band edges through the electrostatic potential in that middle, with spin–orbit coupling in the valence edge. It and the interface energy are means of the cell's two interfaces. The interface energy is against the bulk semiconductor and the strained contact, whose strain energy is the learned potential's, at the chemical potentials given, which are in the middle of any range that is left free, and against the pure element for any added atoms. That with no reservoir has each cell at the potentials that favour it least, of those that the two crystals allow. A relaxation has settled once its forces are under 0.12 eV/Å and the next step promises under 0.03 eV, or once they are under 0.35 eV/Å and two steps have gained under 0.03 eV.", "check_against_measurements": {"summary": "This method failed its comparison with measurements on such contacts. Against published hole barriers of 38 contacts on bare or terminated diamond, it was 0.62 eV off (root mean square), and 0.31 eV too high on average. The difference between two contacts or terminations was 0.66 eV off, which ties with the 0.67 eV of predicting none. Compounds and interface energies are unchecked. That comparison came before terminated faces were made to keep their order, and a rerun of most of those cases was no better. The calculated gap is 5.30 eV, against a measured 5.47 (as quoted by Baumann and Nemanich, Journal of Applied Physics 83, 2072, 1998). So these values are this method's, and aren't known to be a real contact's.", "properties": {}}, "notes": ["with one cell, the barrier is that of the arrangement found, and another search could give a different one", "the interface energy includes the added atoms' binding, against their own gas or crystal, so it can be negative", "every interface is clean and at 0 K; the search lets the outer 3 to 4 Å of each crystal mix, which for a reactive metal can take up most or all of the contact, as that may be only 11 Å thick", "the search is short and can miss the lowest arrangement, and the barriers have no image lowering or band bending", "the k-mesh is shifted to leave out the zone's centre, so states at a band's very edge aren't sampled; a negative barrier means that the Fermi level lies in the band, and its size is rough", "VASP supplied the band edges' small steps from the k-mesh to the true extrema, and the spin–orbit shift", "each face has one terminating atom for each of its outer atoms, and the search favoured arrangements that keep that layer on it under the contact"], "caution": "Some of these results are doubtful; see the notes after them.", "electron_barrier_eV": 3.15, "hole_barrier_eV": 2.15, "hse06_band_gap_eV": 5.3, "interface_energy_J_per_m2": -4.49, "interface_energy_with_no_reservoir_J_per_m2": -4.04, "values_are": "means over the cells", "cells_without_a_result": 0, "barrier_standard_error_eV": 0.54, "barrier_standard_error_is": "from the difference between a cell's two interfaces", "chemical_potentials_against_the_elements_eV": {"C": 0.0, "Y": -0.76, "Ge": -1.27}, "cells": [{"contact_face": "(10-10)", "contact_strains_percent": [2.6, -4.2], "area_angstrom2": 53.8, "formula": "C144Ge12O24Y24", "electron_barrier_eV": 3.15, "hole_barrier_eV": 2.15, "interface_energy_J_per_m2": -4.49, "rough_electron_barriers_at_the_semiconductors_upper_and_lower_faces_from_the_field_in_its_middle_eV": [2.61, 3.68], "k_mesh": [4, 4, 1], "largest_force_eV_per_angstrom": 0.297, "relaxation_settled": true, "thickest_mixed_layer_angstrom": 0.0, "contact_atoms": 36, "contact_atoms_over_3.6_angstrom_from_the_semiconductors": 28, "structure_from_the_learned_potential": {"lattice_angstrom": [[5.035, 3.561, 0.0], [-5.035, 7.121, 0.0], [1.721, 0.283, 35.738]], "species": ["Y", "Y", "Ge", "Ge", "Ge", "Ge", "O", "Y", "Y", "Y", "O", "Y", "O", "O", "O", "O", "O", "O", "O", "O", "O", "O", "C", "C", "C", "C", "C", "C", "C", "C", "C", "C", "C", "C", "C", "C", "C", "C", "C", "C", "C", "C", "C", "C", "C", "C", "C", "C", "C", "C", "C", "C", "C", "C", "C", "C", "C", "C", "C", "C", "C", "C", "C", "C", "C", "C", "C", "C", "C", "C", "C", "C", "C", "C", "C", "C", "C", "C", "C", "C", "C", "C", "C", "C", "C", "C", "C", "C", "C", "C", "C", "C", "C", "C", "C", "C", "C", "C", "C", "C", "C", "C", "C", "C", "C", "C", "C", "C", "C", "C", "C", "C", "C", "C", "C", "C", "C", "C", "C", "C", "C", "C", "C", "C", "C", "C", "C", "C", "C", "C", "C", "C", "C", "C", "C", "C", "C", "C", "C", "C", "C", "C", "C", "C", "C", "C", "C", "C", "C", "C", "C", "C", "C", "C", "C", "C", "C", "C", "C", "C", "C", "C", "C", "C", "C", "C", "O", "O", "O", "O", "O", "O", "O", "O", "O", "O", "O", "Y", "Y", "Y", "Y", "O", "Ge", "Ge", "Y", "Y", "Y", "Y", "Y", "Y", "Ge", "Ge", "Ge", "Ge", "Y", "Y", "Y", "Y", "Ge", "Ge", "Y", "Y", "Y", "Y"], "cartesian_positions_angstrom": [[-1.97, 8.93, -12.727], [0.226, 0.462, -13.923], [-2.21, 6.096, -13.608], [2.433, 4.743, -13.214], [1.021, 9.148, -12.052], [0.303, 2.68, -11.806], [-1.079, 6.277, -10.697], [3.074, 3.922, -9.802], [-3.344, 7.472, -9.806], [0.008, 7.771, -9.805], [-1.764, 8.928, -10.638], [-0.881, 4.545, -9.519], [1.019, 5.513, -8.624], [3.792, 5.138, -8.36], [1.215, 1.097, -8.028], [-0.09, 9.854, -8.532], [1.369, 7.934, -7.98], [-2.42, 3.726, -7.984], [2.454, 3.141, -8.116], [-2.356, 6.201, -8.432], [0.048, 3.541, -7.934], [-0.801, 7.576, -7.69], [1.157, 5.645, -7.234], [-1.273, 1.89, -7.041], [1.24, 1.765, -6.894], [0.006, 9.639, -7.099], [2.522, 2.547, -6.954], [2.495, 6.326, -6.915], [-0.005, 2.743, -6.881], [1.285, 8.834, -6.877], [-0.156, 6.363, -6.817], [-2.487, 6.052, -7.036], [-1.16, 8.729, -6.838], [-1.237, 5.425, -6.687], [3.772, 4.442, -5.789], [5.031, 3.553, -5.787], [1.246, 0.857, -5.689], [2.53, 3.554, -5.73], [1.252, 4.446, -5.74], [0.007, 3.585, -5.629], [-2.534, 7.136, -5.693], [-1.244, 4.449, -5.62], [1.257, 8.01, -5.604], [-1.259, 7.998, -5.565], [2.512, 7.134, -5.625], [-0.004, 7.139, -5.548], [-1.255, 1.772, -4.454], [2.503, 2.687, -4.416], [1.27, 5.326, -4.43], [1.251, 1.766, -4.402], [-0.011, 9.794, -4.438], [0.002, 2.67, -4.398], [-1.277, 8.921, -4.376], [1.262, 8.916, -4.398], [2.524, 6.219, -4.416], [0.017, 6.224, -4.366], [-2.527, 6.228, -4.413], [-1.259, 5.341, -4.369], [-2.518, 7.121, -3.147], [1.259, 8.011, -3.147], [2.518, 3.561, -3.147], [-3.777, 8.011, -3.147], [0.0, 3.561, -3.147], [3.777, 4.451, -3.147], [0.0, 7.121, -3.147], [-1.259, 4.451, -3.147], [0.0, 0.0, -3.147], [-1.259, 8.011, -3.147], [-2.518, 3.561, -3.147], [1.259, 4.451, -3.147], [-1.259, 8.902, -1.888], [-2.518, 6.231, -1.888], [3.777, 5.341, -1.888], [2.518, 2.67, -1.888], [1.259, 5.341, -1.888], [0.0, 2.67, -1.888], [-3.777, 5.341, -1.888], [0.0, 6.231, -1.888], [1.259, 1.78, -1.888], [0.0, 9.792, -1.888], [-1.259, 5.341, -1.888], [2.518, 6.231, -1.888], [0.0, 0.0, -0.629], [-1.259, 8.011, -0.629], [0.0, 3.561, -0.629], [3.777, 4.451, -0.629], [-2.518, 3.561, -0.629], [1.259, 4.451, -0.629], [-2.518, 7.121, -0.629], [1.259, 8.011, -0.629], [2.518, 3.561, -0.629], [1.259, 0.89, -0.629], [0.0, 7.121, -0.629], [-1.259, 4.451, -0.629], [1.259, 1.78, 0.629], [0.0, 9.792, 0.629], [1.259, 5.341, 0.629], [0.0, 2.67, 0.629], [-1.259, 5.341, 0.629], [2.518, 6.231, 0.629], [-1.259, 8.902, 0.629], [-2.518, 6.231, 0.629], [-1.259, 1.78, 0.629], [2.518, 2.67, 0.629], [-3.777, 5.341, 0.629], [0.0, 6.231, 0.629], [2.518, 3.561, 1.888], [1.259, 0.89, 1.888], [-2.518, 3.561, 1.888], [1.259, 4.451, 1.888], [0.0, 7.121, 1.888], [-1.259, 4.451, 1.888], [0.0, 0.0, 1.888], [-1.259, 8.011, 1.888], [0.0, 3.561, 1.888], [3.777, 4.451, 1.888], [-2.518, 7.121, 1.888], [1.259, 8.011, 1.888], [-1.259, 1.78, 3.147], [2.518, 2.67, 3.147], [-1.259, 5.341, 3.147], [2.518, 6.231, 3.147], [-3.777, 5.341, 3.147], [0.0, 6.231, 3.147], [1.259, 1.78, 3.147], [0.0, 9.792, 3.147], [1.259, 5.341, 3.147], [0.0, 2.67, 3.147], [-1.259, 8.902, 3.147], [-2.518, 6.231, 3.147], [-3.778, 8.004, 4.37], [-0.017, 3.565, 4.377], [-1.244, 7.996, 4.381], [-0.005, 0.004, 4.384], [2.509, 3.573, 4.379], [-1.27, 4.461, 4.4], [1.273, 8.009, 4.404], [-2.513, 7.127, 4.416], [1.25, 4.461, 4.419], [3.764, 4.45, 4.423], [-2.521, 3.548, 4.436], [0.018, 7.116, 4.437], [-1.263, 8.913, 5.554], [2.529, 2.65, 5.554], [1.244, 1.789, 5.575], [-0.024, 2.642, 5.583], [0.014, 9.778, 5.612], [-3.757, 5.362, 5.632], [-1.257, 5.378, 5.664], [-2.516, 6.258, 5.722], [3.772, 5.313, 5.735], [1.269, 5.323, 5.76], [2.518, 6.193, 5.759], [-0.01, 6.25, 5.775], [0.004, 3.518, 6.753], [1.187, 0.945, 6.809], [-4.971, 7.082, 6.847], [-1.385, 8.218, 6.853], [2.654, 3.36, 6.848], [-1.256, 4.486, 6.864], [1.265, 8.087, 6.874], [1.292, 4.247, 6.977], [-2.507, 3.62, 6.985], [-2.554, 7.327, 7.066], [3.81, 4.258, 7.07], [-0.038, 7.363, 7.104], [-1.868, 9.349, 7.719], [-0.142, 2.687, 7.867], [1.012, 1.836, 7.964], [-1.224, 5.226, 7.973], [-3.6, 5.389, 7.969], [0.297, 9.817, 8.076], [1.16, 4.702, 8.229], [2.639, 6.737, 8.297], [0.042, 7.052, 8.455], [3.777, 4.433, 8.524], [-2.57, 7.256, 8.562], [-0.591, 4.164, 9.604], [-1.06, 8.132, 9.794], [2.236, 5.39, 9.796], [0.58, 0.756, 9.907], [1.351, 2.894, 10.259], [0.041, 5.937, 12.015], [-1.264, 2.429, 12.217], [-3.067, 5.009, 12.185], [1.872, 3.21, 12.243], [0.067, 0.528, 13.913], [-1.248, 7.709, 13.885], [-0.597, 4.113, 14.592], [1.907, 5.916, 14.599], [2.196, 2.788, 15.058], [-3.38, 5.432, 14.97], [-0.308, 6.389, 16.614], [-0.883, 1.845, 16.676], [-0.602, 9.467, 16.985], [-3.124, 7.674, 17.136], [-2.44, 4.094, 17.715], [1.254, 4.135, 17.715], [-3.746, 5.923, 19.496], [2.601, 2.328, 19.432], [-0.532, 6.932, 19.464], [-0.658, 1.304, 19.614], [-2.375, 4.063, 21.473], [1.303, 4.177, 21.502]]}, "structure_relaxed_in_r2scan": {"lattice_angstrom": [[5.035, 3.561, 0.0], [-5.035, 7.121, 0.0], [1.168, -0.145, 35.621]], "species": ["Y", "Y", "Ge", "Ge", "Ge", "Ge", "O", "Y", "Y", "Y", "O", "Y", "O", "O", "O", "O", "O", "O", "O", "O", "O", "O", "C", "C", "C", "C", "C", "C", "C", "C", "C", "C", "C", "C", "C", "C", "C", "C", "C", "C", "C", "C", "C", "C", "C", "C", "C", "C", "C", "C", "C", "C", "C", "C", "C", "C", "C", "C", "C", "C", "C", "C", "C", "C", "C", "C", "C", "C", "C", "C", "C", "C", "C", "C", "C", "C", "C", "C", "C", "C", "C", "C", "C", "C", "C", "C", "C", "C", "C", "C", "C", "C", "C", "C", "C", "C", "C", "C", "C", "C", "C", "C", "C", "C", "C", "C", "C", "C", "C", "C", "C", "C", "C", "C", "C", "C", "C", "C", "C", "C", "C", "C", "C", "C", "C", "C", "C", "C", "C", "C", "C", "C", "C", "C", "C", "C", "C", "C", "C", "C", "C", "C", "C", "C", "C", "C", "C", "C", "C", "C", "C", "C", "C", "C", "C", "C", "C", "C", "C", "C", "C", "C", "C", "C", "C", "C", "O", "O", "O", "O", "O", "O", "O", "O", "O", "O", "O", "Y", "Y", "Y", "Y", "O", "Ge", "Ge", "Y", "Y", "Y", "Y", "Y", "Y", "Ge", "Ge", "Ge", "Ge", "Y", "Y", "Y", "Y", "Ge", "Ge", "Y", "Y", "Y", "Y"], "cartesian_positions_angstrom": [[-1.643, 9.495, -12.958], [0.795, 0.708, -14.031], [-1.598, 6.545, -13.556], [3.137, 5.403, -13.252], [1.644, 9.524, -12.025], [0.078, 2.47, -11.68], [-0.94, 6.739, -10.406], [2.873, 4.292, -9.804], [-2.972, 7.948, -9.748], [0.201, 8.37, -9.909], [-1.615, 9.459, -10.86], [-0.885, 4.865, -9.401], [1.167, 5.395, -8.552], [3.756, 4.922, -8.171], [1.136, 0.953, -7.922], [-0.094, 9.841, -8.42], [1.354, 7.88, -7.966], [-2.38, 3.699, -7.986], [2.455, 2.815, -8.39], [-2.436, 6.243, -8.417], [-0.018, 3.484, -7.983], [-0.778, 7.588, -7.71], [1.194, 5.628, -7.177], [-1.269, 1.867, -6.945], [1.242, 1.736, -6.882], [0.017, 9.627, -7.051], [2.545, 2.49, -7.068], [2.522, 6.338, -6.887], [-0.006, 2.729, -6.895], [1.295, 8.81, -6.853], [-0.153, 6.387, -6.825], [-2.512, 6.076, -7.024], [-1.158, 8.716, -6.839], [-1.241, 5.422, -6.726], [3.761, 4.44, -5.743], [5.022, 3.547, -5.751], [1.232, 0.87, -5.655], [2.524, 3.552, -5.797], [1.253, 4.471, -5.776], [0.021, 3.584, -5.658], [-2.54, 7.118, -5.682], [-1.237, 4.455, -5.63], [1.266, 8.002, -5.592], [-1.272, 7.989, -5.571], [2.525, 7.138, -5.613], [-0.005, 7.144, -5.549], [-1.253, 1.769, -4.429], [2.502, 2.674, -4.44], [1.277, 5.337, -4.44], [1.251, 1.77, -4.407], [-0.014, 9.793, -4.431], [0.011, 2.673, -4.41], [-1.278, 8.914, -4.389], [1.249, 8.909, -4.387], [2.529, 6.221, -4.401], [0.01, 6.214, -4.373], [-2.529, 6.221, -4.413], [-1.254, 5.343, -4.372], [-2.518, 7.121, -3.147], [1.259, 8.011, -3.147], [2.518, 3.561, -3.147], [-3.777, 8.011, -3.147], [0.0, 3.561, -3.147], [3.777, 4.451, -3.147], [0.0, 7.121, -3.147], [-1.259, 4.451, -3.147], [0.0, 0.0, -3.147], [-1.259, 8.011, -3.147], [-2.518, 3.561, -3.147], [1.259, 4.451, -3.147], [-1.259, 8.902, -1.888], [-2.518, 6.231, -1.888], [3.777, 5.341, -1.888], [2.518, 2.67, -1.888], [1.259, 5.341, -1.888], [0.0, 2.67, -1.888], [-3.777, 5.341, -1.888], [0.0, 6.231, -1.888], [1.259, 1.78, -1.888], [0.0, 9.792, -1.888], [-1.259, 5.341, -1.888], [2.518, 6.231, -1.888], [0.0, 0.0, -0.629], [-1.259, 8.011, -0.629], [0.0, 3.561, -0.629], [3.777, 4.451, -0.629], [-2.518, 3.561, -0.629], [1.259, 4.451, -0.629], [-2.518, 7.121, -0.629], [1.259, 8.011, -0.629], [2.518, 3.561, -0.629], [1.259, 0.89, -0.629], [0.0, 7.121, -0.629], [-1.259, 4.451, -0.629], [1.259, 1.78, 0.629], [0.0, 9.792, 0.629], [1.259, 5.341, 0.629], [0.0, 2.67, 0.629], [-1.259, 5.341, 0.629], [2.518, 6.231, 0.629], [-1.259, 8.902, 0.629], [-2.518, 6.231, 0.629], [-1.259, 1.78, 0.629], [2.518, 2.67, 0.629], [-3.777, 5.341, 0.629], [0.0, 6.231, 0.629], [2.518, 3.561, 1.888], [1.259, 0.89, 1.888], [-2.518, 3.561, 1.888], [1.259, 4.451, 1.888], [0.0, 7.121, 1.888], [-1.259, 4.451, 1.888], [0.0, 0.0, 1.888], [-1.259, 8.011, 1.888], [0.0, 3.561, 1.888], [3.777, 4.451, 1.888], [-2.518, 7.121, 1.888], [1.259, 8.011, 1.888], [-1.259, 1.78, 3.147], [2.518, 2.67, 3.147], [-1.259, 5.341, 3.147], [2.518, 6.231, 3.147], [-3.777, 5.341, 3.147], [0.0, 6.231, 3.147], [1.259, 1.78, 3.147], [0.0, 9.792, 3.147], [1.259, 5.341, 3.147], [0.0, 2.67, 3.147], [-1.259, 8.902, 3.147], [-2.518, 6.231, 3.147], [-3.778, 8.007, 4.379], [-0.014, 3.565, 4.386], [-1.245, 7.996, 4.385], [-0.003, 0.007, 4.389], [2.506, 3.574, 4.382], [-1.261, 4.468, 4.408], [1.275, 8.01, 4.414], [-2.513, 7.13, 4.421], [1.249, 4.462, 4.422], [3.762, 4.448, 4.428], [-2.513, 3.556, 4.437], [0.017, 7.12, 4.44], [-1.26, 8.909, 5.563], [2.532, 2.652, 5.561], [1.247, 1.786, 5.588], [-0.022, 2.644, 5.596], [0.016, 9.779, 5.615], [-3.756, 5.362, 5.644], [-1.256, 5.376, 5.676], [-2.513, 6.257, 5.727], [3.764, 5.324, 5.737], [1.265, 5.32, 5.758], [2.504, 6.205, 5.762], [-0.014, 6.255, 5.777], [0.002, 3.516, 6.774], [1.192, 0.938, 6.83], [-4.973, 7.071, 6.862], [-1.383, 8.224, 6.866], [2.655, 3.355, 6.854], [-1.265, 4.476, 6.869], [1.253, 8.096, 6.899], [1.284, 4.26, 6.981], [-2.52, 3.614, 6.998], [-2.543, 7.325, 7.073], [3.807, 4.265, 7.063], [-0.044, 7.354, 7.138], [-1.847, 9.356, 7.725], [-0.166, 2.708, 7.875], [1.028, 1.814, 7.957], [-1.234, 5.211, 7.965], [-3.596, 5.392, 7.981], [0.278, 9.833, 8.094], [1.144, 4.739, 8.211], [2.634, 6.742, 8.304], [0.044, 7.044, 8.466], [3.759, 4.453, 8.497], [-2.545, 7.239, 8.564], [-0.594, 4.194, 9.657], [-1.054, 8.052, 9.871], [2.232, 5.348, 9.806], [0.585, 0.841, 9.918], [1.362, 2.934, 10.235], [0.102, 5.903, 12.015], [-1.268, 2.443, 12.155], [-3.084, 5.037, 12.162], [1.906, 3.195, 12.25], [0.068, 0.544, 13.852], [-1.258, 7.672, 13.85], [-0.586, 4.115, 14.512], [1.927, 5.915, 14.603], [2.174, 2.801, 15.043], [-3.337, 5.438, 14.942], [-0.326, 6.382, 16.518], [-0.832, 1.852, 16.574], [-0.587, 9.474, 16.894], [-3.11, 7.688, 17.131], [-2.43, 4.119, 17.654], [1.267, 4.122, 17.72], [-3.892, 5.924, 19.404], [2.753, 2.323, 19.433], [-0.463, 6.822, 19.379], [-0.678, 1.412, 19.507], [-2.362, 4.084, 21.327], [1.321, 4.078, 21.578]]}}], "notes_on_the_results": {"notes": ["in cell 1 some or most of the terminating atoms have left the carbon, so the face is no longer as it's named", "the search could add or remove atoms at the chemical potentials given, as if from a reservoir, and the interface energy includes what that gained; had the two crystals been their only source, with pure elements left over, the same cells would give −4.04 J/m², or less if those elements reacted in turn"]}, "run_times": ["structure search with the learned potential PET-MAD (204 atoms): 3,059 s on 16 vCPUs (AMD EPYC).", "r²SCAN relaxation in our DFT code (204 atoms): 471 s on 16 vCPUs (AMD EPYC).", "r²SCAN single point in our DFT code (204 atoms): 1,095 s on 16 vCPUs (Intel Xeon)."]}